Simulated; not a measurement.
{"formula": "Sb3O4Cl", "space_group": "P2/c", "property": "Mössbauer parameters", "of": {"nucleus": "121Sb"}, "method": {"name": "r²SCAN", "program": "dft", "known_error": "In our tests its isomer shifts missed 16 measured ones by 0.5 mm/s on average, and its quadrupole couplings missed 83 measured ones of various elements, three of them Sb's, by 10% in the median."}, "notes": ["The parameters are for atoms at rest. Velocities are for the γ ray of 37.13 keV. The coupling is eQVzz, for the ground level's tabulated quadrupole moment Q of −543 mb (Stone, IAEA, INDC(NDS)-0833, 2021). A site's number counts its element's sites in the structure's order.", "The isomer shift is against InSb, from the density at the nucleus by a straight line that is fitted to the measured shifts of 16 sites. In our tests that line put InSb itself at +0.47 mm/s, and not at zero. How well it ranks similar crystals hasn't been tested.", "Spin–orbit coupling is left out, which can move the gradients at and beside Sb. In our tests it moved some heavy elements' by next to nothing, and Bi's in Bi₂Se₃ by over half.", "The remaining notes are on the crystal's structure and ground state.", "The gap in r²SCAN is typically 20 to 30% too narrow, by our tests."], "values": {"sites": {"Sb1": {"isomer_shift_mm_per_s": -6.73, "quadrupole_coupling_mm_per_s": 14.12, "Vzz_1e21_V_per_m2": -32.2, "asymmetry": 0.34, "Vzz_axis": "along b"}, "Sb2": {"isomer_shift_mm_per_s": -4.29, "quadrupole_coupling_mm_per_s": 15.57, "Vzz_1e21_V_per_m2": -35.5, "asymmetry": 0.43, "Vzz_axis": "at 50° to its shortest bond (to O)"}}, "mean_isomer_shift_mm_per_s": -5.1}, "structure": {"cell": {"a": 9.817, "b": 5.32, "c": 5.643, "beta": 95.22}, "sites": [["Sb", "2e", 0, 0.1796, 0.25], ["Sb", "4g", 0.2931, 0.2939, 0.6995], ["O", "4g", 0.1162, 0.0847, 0.6032], ["O", "4g", 0.2099, 0.4736, 0.9544], ["Cl", "2f", 0.5, 0.2979, 0.25]], "relaxed_in": "r²SCAN", "starting_structure": "a calculated one from the Materials Project"}, "ground_state": {"method": "r²SCAN", "program": "dft", "energy_above_hull_meV_per_atom": 4, "magnetic_order": "none"}, "notes_on_the_results": {"notes": ["By Löwdin's projections, Sb1's valence shell holds 1.78 s and 1.77 p electrons, of which the p orbital along the axis of Vzz holds 0.76 electrons, and the two across it 0.51 each on average; Sb2's valence shell holds 1.73 s and 1.88 p electrons, of which the p orbital along the axis of Vzz holds 0.82 electrons, and the two across it 0.53 each on average. These counts move charge from anions to cations, so they compare only between sites with like neighbours, and to about 0.03 electron. In our tests such counts followed large changes of a gradient, but not always those of about 10%. In a few test crystals an s electron was worth about −19 mm/s of shift, and a p electron +1."]}, "run_times": {"this_property": ["r²SCAN single point with electric field gradients (16 atoms, 144 k-points): 8 s on 16 vCPUs (AMD EPYC).", "r²SCAN single point (16 atoms, 144 k-points): 13 s on 16 vCPUs (Intel Xeon).", "Together these used 5.6 vCPU-minutes."]}}